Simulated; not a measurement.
{"formula": "KLiTe", "space_group": "P4/nmm", "property": "refractive index and optical absorption", "method": {"name": "r²SCAN+rVV10 by independent particles, moved to HSE06's gap, without excitons, local fields, phonons or spin–orbit coupling", "program": "dft", "known_error": "In our tests on 54 crystals with direct gaps over 1.2 eV, it missed the refractive index measured below the gap by 3% on average, while Abbe numbers were about a quarter too high, and absorption near the edge was often only half the measured."}, "notes": ["If p, d or f levels of Te form a band edge, spin–orbit coupling mixes them, which can shrink the spread between polarisations.", "The onsets share the error of HSE06's gap. In our tests on 150 semiconductors to which it gave 1 to 4 eV, HSE06 missed the measured gap by 0.3 eV on average, and was up to about 1 eV too narrow in ionic ones.", "The remaining notes are on the crystal's structure and ground state.", "The gap in r²SCAN+rVV10 is typically 20 to 30% too narrow, by our tests.", "With spin–orbit coupling a gap in r²SCAN+rVV10 is usually too narrow, so it needn't be nearer the real one than the gap without."], "caution": "Some of these results are doubtful; see the notes after them.", "values": {"refractive_index_at_long_wavelengths": 2.1, "electronic_permittivity": 4.43, "refractive_index_at_589_nm": 2.22, "refractive_index_at_589_nm_by_polarisation": {"across c": 2.22, "along c": 2.23}, "birefringence_at_long_wavelengths": 0.004, "birefringence_at_589_nm": 0.006, "abbe_number": 12, "onset_of_direct_absorption_at_1_per_μm_eV": 3.41, "onset_above_band_gap_eV": 0.05, "onset_of_direct_absorption_at_10_per_μm_eV": 3.99, "direct_absorption_at_589_nm_per_μm": 0, "efficiency_of_an_ideal_solar_cell_0.5_μm_thick_by_direct_absorption_percent": 1.6}, "structure": {"origin_choice": 2, "cell": {"a": 4.806, "c": 7.647}, "sites": [["K", "2c", 0.25, 0.25, 0.3355], ["Li", "2a", 0.75, 0.25, 0], ["Te", "2c", 0.25, 0.25, 0.7999]], "relaxed_in": "r²SCAN+rVV10", "starting_structure": "a measured one from the Crystallography Open Database"}, "ground_state": {"method": "r²SCAN+rVV10", "program": "dft", "energy_above_hull_meV_per_atom": 0, "magnetic_order": "none"}, "notes_on_the_results": {"notes": ["Every transition is moved up by 0.26 eV, which makes the least direct gap 3.37 eV, as in HSE06. That is also its band gap.", "The transition across r²SCAN+rVV10's least direct gap, at Γ, is allowed: its Kane energy 2|p|²/m is 5.49 eV, as a mean over polarisations (8.2 across c and 0.00 along c). That is summed over the 2 transitions within about 0.03 eV of the lowest.", "Some polarisation reaches 1 per μm at 3.39 eV, and at 3.60 eV all of them do, a spread of 0.21 eV. By axis, it is first reached at 3.39 eV across c and 3.60 eV along c.", "Up to 10 eV, the mean ε₂, smoothed, has peaks of 11 at 5.0 eV and 9.7 at 5.8 eV.", "Spin–orbit coupling, which is left out, narrows the least direct gap by 0.27 eV, and may move the onsets by as much.", "The remaining notes are on the crystal's structure and ground state.", "Learned potentials relaxed some other structures of this formula and put them higher, and DFT didn't calculate them, so one may still be lower."]}, "run_times": {"this_property": ["HSE06 single point with band energies (6 atoms, 32 k-points, bands at 2 k-points): 8 s on 16 vCPUs (Intel Xeon).", "r²SCAN+rVV10 single point with independent-particle optics, 2 runs (6 atoms, 96 k-points): 5 s (1 k-point for the optics, 14 empty bands) and 49 s (32 empty bands) on 4 vCPUs (AMD EPYC).", "Together these used 5.7 vCPU-minutes."]}}